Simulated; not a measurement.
{"formula": "Mg3Sb2", "space_group": "P-3m1", "property": "spin–orbit splittings at the band edges", "method": {"name": "r²SCAN with spin–orbit coupling", "program": "dft", "known_error": "In our tests on 11 semiconductors with no atom heavier than tellurium, r²SCAN's split-off energies were typically 5% under the measured ones (in Carrier and Wei, arXiv:cond-mat/0403409), while its gaps are usually too narrow, and its spin splittings have had only one test against measurement (Sakano et al., arXiv:1205.3005)."}, "notes": ["The bands, and so the gap, were made self-consistent with spin–orbit coupling, with no atom moved.", "The crystal has an inversion, which with time reversal keeps every level twofold, so no band's spins are split.", "The remaining notes are on the crystal's structure and ground state.", "A real form can lie above another if it is made at high pressure or temperature. DFT can also misrank two forms, as r²SCAN puts rutile above anatase, and hcp Co above bcc.", "Without spin–orbit coupling, a narrow gap in r²SCAN+rVV10 of a compound of Sb, Te, Hg or Tl can be too wide as well as too narrow.", "With spin–orbit coupling a gap in r²SCAN+rVV10 is usually too narrow, so it needn't be nearer the real one than the gap without."], "caution": "Some of these results are doubtful; see the notes after them.", "values": {"r²SCAN_gap_without_the_coupling_eV": 0.59, "r²SCAN_gap_with_the_coupling_eV": 0.47, "valence_top_at": "Γ", "conduction_bottom_at": "K", "valence_spin_splitting_meV": 0, "valence_spin_splitting_coefficient_α_eV_Å": 0, "conduction_spin_splitting_meV": 0, "conduction_spin_splitting_coefficient_α_eV_Å": 0}, "measured": ["Measured: band gap 0.8 eV.", "Measured: band gap 0.82 eV (α, 298 K)."], "structure": {"cell": {"a": 4.554, "c": 7.216}, "sites": [["Mg", "1a", 0, 0, 0], ["Mg", "2d", "1/3", "2/3", 0.3666], ["Sb", "2d", "1/3", "2/3", 0.7721]], "relaxed_in": "r²SCAN+rVV10", "starting_structure": "a measured one from the Crystallography Open Database"}, "ground_state": {"method": "r²SCAN+rVV10", "program": "dft", "energy_above_hull_meV_per_atom": 7, "magnetic_order": "none"}, "notes_on_the_results": {"notes": ["Without the coupling, the valence edge at Γ has three levels within 423 meV. With it, the second pair of levels there lies 335 meV lower than the first, and the third 887 meV lower. The closest fit to one threefold level has a split-off energy of 648 meV. That doesn't count as a value, since levels so far apart may be unrelated, and fit by chance.", "Without the coupling, the conduction edge isn't a threefold level that lies clear of the other bands, so it gets no split-off energy.", "The remaining notes are on the crystal's structure and ground state.", "The crystal lies 7 meV per atom above another structure of this formula, one from the Materials Project in space group Ia-3."]}, "run_times": {"this_property": ["r²SCAN single point, 2 runs (5 atoms): 3 s (100 k-points) and 3 s (320 k-points) on 4 vCPUs (Intel Xeon).", "r²SCAN single point with band energies, 3 runs (5 atoms, 240 k-points): from 4 s (bands at 12 k-points) to 10 s (bands at 118 k-points) on 4 vCPUs (Intel Xeon), summing to 20 s.", "r²SCAN+SOC single point with band energies (5 atoms, 144 k-points, with a search for the band edges): 23 s on 16 vCPUs (AMD EPYC).", "Together these used 7.9 vCPU-minutes."]}}